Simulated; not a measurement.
{"formula": "Na3LiBe2H8", "space_group": "P-3m1", "property": "Bader charges", "method": {"name": "r²SCAN, with Bader's analysis of the density", "program": "our DFT code", "known_error": "In our tests on over 100 crystals, our DFT code's and VASP's mean charges of an element differed by 0.01 e in the median, and by about 0.3 e at most, in perchlorates, where our DFT code's match a calculation with all the electrons."}, "notes": ["A Bader charge is not an oxidation state: in a salt it's usually smaller, and in an alloy it also counts how the atoms share the space.", "Our own script averages the atoms' charges, and gives any maximum of the density on a bond between two like atoms of a non-metal or metalloid to those atoms.", "The remaining notes are on the crystal's structure and ground state.", "The gap in r²SCAN is typically 20 to 30% too narrow, by our tests."], "structure": {"cell": {"a": 4.971, "c": 6.362}, "sites": [["Na", "1a", 0, 0, 0], ["Na", "2d", "1/3", "2/3", 0.3287], ["Li", "1b", 0, 0, 0.5], ["Be", "2d", "1/3", "2/3", 0.7705], ["H", "2d", "1/3", "2/3", 0.9899], ["H", "6i", 0.1778, 0.8222, 0.6841]], "relaxed_in": "r²SCAN", "starting_structure": "a calculated one from the Alexandria database"}, "values": {"mean_charges_e": {"Na": 0.87, "Li": 0.88, "Be": 1.61, "H": -0.84}, "mean_basin_volumes_Å3": {"Na": 9.2, "Li": 3.5, "Be": 2.1, "H": 12.6}}, "ground_state": {"method": "r²SCAN", "program": "our DFT code", "energy_above_hull_meV_per_atom": 8, "magnetic_order": "none"}, "run_times": {"this_property": ["Our DFT code, r²SCAN single point with Bader charges (14 atoms, 288 k-points): 10 s on 4 vCPUs (Intel Xeon)."]}}